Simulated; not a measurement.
{"material": "amorphous SiO₂/largely crystalline HfO₂ with an oxide layer of 50% Ag and 50% Lu, at 10.9×10¹⁴ cations/cm²", "family": "thinner and thicker dipole layers between amorphous silica and largely crystalline hafnia", "design": {"dopant": "Lu", "codopant": "Ag", "share": 50, "cations": 12}, "added_cations_1e14_per_cm2": {"Ag": 5.44, "Lu": 5.44}, "method": "Learned potentials made this structure. NEP89 quenched the two films, and PET-MAD relaxed them, and then, with every mass set to 25 u, melted the middle of the stack at 5000 K, held it at 3200 K for 4.5 ps, cooled it to 1400 K in 9 ps and then to 100 K, and relaxed it. r²SCAN at 500 eV (PAW, Γ point, dipole correction) then relaxed it for up to 12 steps, towards 0.12 eV/Å. Atoms tagged 0 stayed where the potentials put them, and those tagged 2 moved as one body. The undoped stacks' and crystalline oxides' values were calculated beforehand in the DFT code, with the same PAW files. A threshold shift is the vacuum step of a blank, which is the same stack with a layer of HfO₂, less this stack's. The blank's layer has as many cations as this one. What HSE06 adds to the blank is taken from a blank with eight. No cell was tested for whether bonds still join the silica to the hafnia.", "check_against_measurements": "At this dose the method failed its check. With La, Al and Y, mean shifts from the blank were 0.37 V off, where predicting no shift gives 0.29, though the three came out in the measured order. From the stack with no layer, which wasn't the check's zero, they were 0.20 V off. The measured values were interpolated or scaled from other doses, and the other elements and quantities are unchecked at this one. No measured shift was compared for Ag. No measured shift was compared for Lu.", "limits": "There is no silicon channel, gate metal or fixed charge, and the layer was put at the interface by hand. The potentials have no explicit long-range electrostatics. PET-MAD's energies favour large dipoles more than r²SCAN's do, so it probably exaggerates differences between layers. The slab's free faces can set its gap. The melt's height is fixed by an assumed volume for each oxide, which the added thickness mostly repeats.", "note": "This is one small glass. Its step scatters from glass to glass by 0.6 to 1.2 V, depending on the layer, so only the mean of many is a prediction. A state's shares are as the DFT code divides it among the atoms, and another division would give other shares.", "zero_of_the_shifts": "The blank only adds HfO₂ to HfO₂, which should shift nothing, yet its vacuum step lies 0.41 ± 0.05 V from that of the stack with no layer, for an unknown cause. So the zero of these shifts is unsure by about that much, and those from the blank were mostly more negative than the measured ones.", "threshold_shift_of_all_cells_V": {"mean": -1.001, "standard_error": 0.092, "cells": 122, "mean_from_the_stack_with_no_layer": -0.573}, "r2SCAN": {"vacuum_step_hafnia_less_silica_eV": -1.09, "slab_gap_eV": 2.521, "highest_filled_state_shares": {"Si": 0.01, "O": 0.4, "Hf": 0.01, "Ag": 0.56, "Lu": 0.02}, "lowest_empty_state_shares": {"Si": 0.03, "O": 0.45, "Hf": 0.01, "Ag": 0.41, "Lu": 0.1}, "threshold_shift_V": -0.493, "largest_force_left_eV_per_angstrom": 0.12, "dopants": {"Ag": {"effective_coordination_number": 2.94, "oxygen_bond_angstrom": 2.267, "share_of_its_oxygens_on_Si": 0.68, "share_of_its_oxygens_on_Hf": 0.32}, "Lu": {"effective_coordination_number": 4.88, "oxygen_bond_angstrom": 2.18, "share_of_its_oxygens_on_Si": 0.48, "share_of_its_oxygens_on_Hf": 0.43}}, "Si_O_Si_bridges": 42, "oxygens_on_one_Si": 12, "O_O_bonds": 0}, "structure_from_the_learned_potentials": {"cell_angstrom": [10.5, 10.5, 30.0], "elements": "Si Si O O O O O Si O O Si O O O Si O O O Si O O Si Si O O O O Si O O O O Si O Si O Si O Si O O O O O Si O Si Si Si O O Si Si O O O O O O Si O O O O O Si O Si Si O Si O O O O Hf O Hf Hf Hf O O O O O O Hf Hf Hf O O O Hf Hf Hf O O O O O Hf O O O O Hf Hf O O Hf O Hf O O O Hf Hf O O O Hf Hf O O Hf O Hf Hf O Hf O Hf O O O O O O O O O O O O O O O Ag O Ag Lu Ag Ag Ag O Lu O Lu Lu O Lu O O Lu O Ag O O", "tags": "000111010100000011001001000110110001111011011111100000000101101100010110222122122112112112122112112122221111222212121212121111222122111111112222111111111111111111111111", "positions_angstrom": [[7.484, 8.54, 6.363], [7.099, 0.85, 6.352], [1.597, 6.34, 6.021], [5.95, 0.857, 12.171], [8.768, 6.229, 14.461], [8.337, 10.306, 11.814], [4.735, 9.194, 9.03], [1.373, 8.171, 11.308], [6.748, 2.186, 5.485], [10.176, 1.598, 11.357], [2.865, 2.581, 6.488], [6.34, 3.605, 7.596], [8.898, 7.745, 6.41], [1.711, 3.65, 6.051], [1.023, 4.974, 6.662], [5.766, 0.5, 7.252], [2.727, 4.458, 13.647], [6.396, 4.924, 9.98], [5.43, 6.338, 6.127], [4.28, 2.982, 5.848], [5.306, 4.435, 12.407], [6.027, 9.98, 8.502], [9.657, 0.68, 8.182], [10.266, 4.41, 10.221], [5.428, 6.012, 7.742], [2.886, 7.628, 7.978], [1.308, 4.886, 8.264], [4.205, 3.853, 13.526], [8.933, 1.284, 15.241], [9.919, 5.189, 6.471], [6.691, 0.154, 9.8], [1.628, 4.217, 18.863], [6.574, 5.019, 8.379], [10.076, 2.051, 8.976], [5.82, 3.424, 6.055], [1.75, 2.762, 10.364], [6.776, 10.16, 11.348], [4.026, 2.274, 13.167], [8.365, 2.409, 16.235], [6.456, 7.503, 5.697], [3.866, 1.358, 10.613], [0.961, 6.706, 10.651], [7.07, 8.876, 7.911], [2.035, 7.917, 12.752], [4.999, 4.998, 10.851], [4.367, 6.42, 11.04], [9.333, 5.303, 15.688], [4.285, 1.022, 12.189], [9.739, 0.028, 11.029], [3.097, 2.569, 8.088], [2.08, 8.963, 5.892], [1.762, 10.338, 6.722], [2.645, 7.499, 6.373], [8.332, 1.097, 7.372], [2.472, 10.2, 8.166], [7.482, 9.965, 5.552], [10.321, 6.966, 8.421], [2.612, 8.75, 10.406], [4.007, 6.961, 5.684], [0.469, 5.734, 9.426], [3.653, 10.206, 12.883], [2.395, 1.121, 5.967], [9.508, 10.183, 9.44], [4.045, 3.924, 10.114], [0.201, 0.15, 7.052], [9.241, 6.435, 7.3], [7.943, 5.784, 7.992], [0.16, 2.778, 10.265], [3.154, 8.936, 8.9], [0.246, 9.326, 11.457], [3.216, 2.608, 9.73], [5.884, 4.93, 5.399], [5.693, 4.218, 22.584], [5.696, 7.719, 22.578], [8.221, 0.725, 22.779], [5.415, 7.762, 20.4], [8.218, 7.723, 22.776], [4.437, 0.718, 24.162], [5.523, 0.678, 20.39], [9.686, 4.221, 24.174], [2.967, 7.715, 22.769], [9.76, 2.217, 20.435], [9.262, 2.188, 17.585], [0.446, 0.731, 22.58], [9.137, 4.524, 19.556], [6.742, 7.837, 18.797], [4.438, 4.216, 24.167], [3.18, 9.548, 18.354], [8.139, 9.289, 19.146], [5.727, 2.47, 24.542], [4.211, 4.296, 18.867], [0.442, 4.219, 22.591], [9.687, 7.722, 24.162], [0.37, 4.094, 20.424], [3.028, 2.477, 18.953], [3.287, 2.464, 24.596], [1.786, 9.465, 16.847], [6.899, 2.544, 20.972], [0.478, 9.473, 24.525], [9.043, 9.501, 17.418], [1.855, 9.469, 23.057], [0.445, 7.717, 22.58], [2.971, 0.722, 22.771], [3.288, 9.466, 24.583], [9.12, 6.016, 17.133], [0.639, 0.7, 20.495], [5.465, 4.255, 20.494], [6.794, 5.95, 20.747], [8.537, 5.976, 24.595], [9.69, 0.722, 24.165], [5.698, 0.729, 22.582], [1.851, 2.469, 23.07], [6.327, 5.849, 17.109], [5.726, 9.47, 24.529], [4.403, 2.435, 20.552], [7.103, 5.971, 23.067], [8.158, 2.566, 19.322], [8.218, 4.222, 22.788], [7.188, 0.699, 19.109], [3.288, 5.971, 24.593], [0.377, 7.891, 20.458], [7.105, 9.473, 23.066], [1.732, 2.5, 20.893], [9.756, 9.753, 20.248], [2.865, 6.004, 19.069], [1.648, 9.473, 20.993], [4.436, 7.716, 24.157], [1.85, 5.966, 23.07], [8.54, 9.472, 24.594], [7.778, 5.969, 18.691], [0.477, 5.973, 24.541], [7.103, 2.472, 23.072], [9.153, 7.37, 19.572], [3.272, 2.839, 16.966], [1.663, 7.748, 18.944], [4.304, 0.819, 18.632], [4.158, 7.652, 18.625], [1.305, 5.964, 20.83], [6.847, 9.394, 20.941], [6.785, 2.279, 16.612], [8.539, 2.471, 24.601], [5.726, 5.97, 24.534], [0.479, 2.468, 24.544], [2.967, 4.218, 22.784], [3.179, 5.936, 16.964], [6.168, 8.773, 11.756], [4.842, 4.149, 14.978], [9.801, 8.088, 14.418], [0.526, 9.744, 14.629], [0.256, 7.632, 17.062], [4.308, 8.02, 12.382], [6.932, 5.411, 13.671], [5.672, 0.467, 16.484], [1.057, 6.052, 13.527], [4.195, 6.042, 20.651], [2.409, 4.381, 15.809], [4.278, 9.39, 16.606], [10.443, 0.147, 16.46], [2.632, 9.258, 14.766], [1.688, 0.799, 18.779], [5.408, 3.902, 17.02], [4.158, 7.666, 14.483], [0.405, 4.96, 15.497], [4.832, 7.262, 16.513], [8.466, 3.917, 15.625], [7.335, 1.029, 13.882], [6.771, 4.024, 18.851], [4.343, 9.5, 20.352]]}, "structure_after_r2SCAN": {"cell_angstrom": [10.5, 10.5, 30.0], "elements": "Si Si O O O O O Si O O Si O O O Si O O O Si O O Si Si O O O O Si O O O O Si O Si O Si O Si O O O O O Si O Si Si Si O O Si Si O O O O O O Si O O O O O Si O Si Si O Si O O O O Hf O Hf Hf Hf O O O O O O Hf Hf Hf O O O Hf Hf Hf O O O O O Hf O O O O Hf Hf O O Hf O Hf O O O Hf Hf O O O Hf Hf O O Hf O Hf Hf O Hf O Hf O O O O O O O O O O O O O O O Ag O Ag Lu Ag Ag Ag O Lu O Lu Lu O Lu O O Lu O Ag O O", "tags": "000111010100000011001001000110110001111011011111100000000101101100010110222122122112112112122112112122221111222212121212121111222122111111112222111111111111111111111111", "positions_angstrom": [[7.484, 8.54, 6.363], [7.099, 0.85, 6.352], [1.597, 6.34, 6.021], [5.985, 0.922, 12.123], [8.826, 6.442, 14.197], [8.354, 10.36, 11.8], [4.735, 9.194, 9.03], [1.373, 8.183, 11.3], [6.748, 2.186, 5.485], [10.21, 1.605, 11.35], [2.865, 2.581, 6.488], [6.34, 3.605, 7.596], [8.898, 7.745, 6.41], [1.711, 3.65, 6.051], [1.023, 4.974, 6.662], [5.766, 0.5, 7.252], [2.74, 4.523, 13.625], [6.401, 4.926, 9.964], [5.43, 6.338, 6.127], [4.28, 2.982, 5.848], [5.211, 4.528, 12.246], [6.027, 9.98, 8.502], [9.657, 0.68, 8.182], [10.258, 4.418, 10.217], [5.428, 6.012, 7.742], [2.886, 7.628, 7.978], [1.308, 4.886, 8.264], [4.232, 3.971, 13.436], [9.086, 1.645, 14.918], [9.919, 5.189, 6.471], [6.705, 0.199, 9.764], [1.712, 4.474, 18.538], [6.574, 5.019, 8.379], [10.076, 2.051, 8.976], [5.82, 3.424, 6.055], [1.756, 2.796, 10.358], [6.805, 10.227, 11.315], [4.115, 2.358, 13.191], [8.442, 2.664, 15.976], [6.456, 7.503, 5.697], [3.94, 1.518, 10.589], [0.972, 6.711, 10.643], [7.07, 8.876, 7.911], [2.062, 7.951, 12.729], [4.957, 5.098, 10.738], [4.39, 6.559, 10.843], [9.332, 5.546, 15.458], [4.337, 1.147, 12.151], [9.758, 0.046, 11.023], [3.097, 2.569, 8.088], [2.08, 8.963, 5.892], [1.762, 10.338, 6.722], [2.645, 7.499, 6.373], [8.332, 1.097, 7.372], [2.472, 10.2, 8.166], [7.482, 9.965, 5.552], [10.321, 6.966, 8.421], [2.601, 8.778, 10.397], [4.007, 6.961, 5.684], [0.466, 5.734, 9.422], [3.663, 10.313, 12.756], [2.395, 1.121, 5.967], [9.516, 10.186, 9.437], [3.955, 4.097, 9.962], [0.201, 0.15, 7.052], [9.241, 6.435, 7.3], [7.943, 5.784, 7.992], [0.166, 2.785, 10.259], [3.154, 8.936, 8.9], [0.232, 9.314, 11.434], [3.216, 2.706, 9.704], [5.884, 4.93, 5.399], [5.8, 4.491, 22.298], [5.802, 7.992, 22.291], [8.327, 0.998, 22.492], [5.515, 8.034, 20.133], [8.324, 7.996, 22.489], [4.543, 0.991, 23.875], [5.639, 0.937, 20.119], [9.793, 4.494, 23.887], [3.073, 7.988, 22.482], [9.876, 2.499, 20.164], [9.348, 2.431, 17.319], [0.552, 1.004, 22.294], [9.245, 4.795, 19.274], [6.81, 8.105, 18.498], [4.544, 4.489, 23.881], [3.234, 9.82, 18.119], [8.218, 9.554, 18.827], [5.833, 2.743, 24.255], [4.303, 4.576, 18.619], [0.549, 4.492, 22.304], [9.793, 7.994, 23.876], [0.476, 4.364, 20.125], [3.147, 2.727, 18.722], [3.394, 2.737, 24.31], [1.819, 9.762, 16.628], [7.015, 2.813, 20.7], [0.585, 9.746, 24.238], [9.024, 9.767, 17.065], [1.961, 9.742, 22.771], [0.551, 7.99, 22.293], [3.077, 0.994, 22.485], [3.394, 9.739, 24.296], [9.184, 6.34, 16.87], [0.737, 0.971, 20.214], [5.577, 4.529, 20.222], [6.906, 6.222, 20.467], [8.643, 6.249, 24.309], [9.796, 0.995, 23.878], [5.804, 1.002, 22.296], [1.957, 2.742, 22.784], [6.414, 6.075, 16.859], [5.832, 9.742, 24.243], [4.526, 2.706, 20.289], [7.209, 6.244, 22.78], [8.272, 2.829, 19.063], [8.324, 4.495, 22.501], [7.292, 0.97, 18.848], [3.394, 6.244, 24.306], [0.457, 8.177, 20.17], [7.212, 9.746, 22.779], [1.848, 2.783, 20.602], [9.881, 10.041, 19.864], [2.958, 6.275, 18.846], [1.742, 9.747, 20.706], [4.542, 7.989, 23.87], [1.957, 6.239, 22.783], [8.646, 9.745, 24.307], [7.873, 6.236, 18.428], [0.583, 6.246, 24.255], [7.209, 2.745, 22.786], [9.225, 7.656, 19.303], [3.417, 3.069, 16.729], [1.736, 8.017, 18.674], [4.411, 1.07, 18.388], [4.226, 7.919, 18.42], [1.416, 6.228, 20.535], [6.956, 9.658, 20.654], [6.867, 2.425, 16.341], [8.645, 2.744, 24.314], [5.833, 6.243, 24.247], [0.585, 2.741, 24.258], [3.073, 4.49, 22.498], [3.22, 6.234, 16.743], [6.218, 8.825, 11.698], [5.028, 4.43, 14.766], [9.858, 8.296, 14.135], [0.586, 9.961, 14.349], [0.368, 7.867, 16.741], [4.324, 8.119, 12.223], [6.704, 5.83, 13.907], [5.719, 0.668, 16.242], [0.929, 5.977, 13.231], [4.306, 6.302, 20.415], [2.361, 4.623, 15.754], [4.311, 9.623, 16.378], [10.469, 0.384, 16.135], [2.664, 9.393, 14.583], [1.82, 1.072, 18.533], [5.525, 4.092, 16.785], [4.282, 7.827, 14.311], [0.359, 5.053, 15.306], [4.93, 7.502, 16.33], [8.381, 4.215, 15.499], [7.308, 1.004, 13.906], [6.881, 4.269, 18.582], [4.446, 9.771, 20.113]]}, "run_times": ["melt and quench of 2 cells with the learned potential PET-MAD, 64 runs (168 atoms): 2,308 to 5,326 s each on 4 vCPUs (AMD EPYC, Intel Xeon).", "r²SCAN relaxation, 125 runs (168 atoms): 147 to 1,434 s each on 16 vCPUs (AMD EPYC, Intel Xeon).", "HSE06 single point, 4 runs (168 atoms): 546 to 1,213 s each on 16 vCPUs (AMD EPYC, Intel Xeon)."]}